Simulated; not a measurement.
{"formula": "Ca3MoO6", "space_group": "C2/m", "property": "electric field gradients and quadrupole couplings", "method": {"name": "r²SCAN", "program": "dft", "known_error": "In our tests on 74 crystals, 83 quadrupole couplings of various elements lay typically 10% from the measured ones, and within 25% four times in five, though small ones can be far off."}, "notes": ["The gradients are for atoms at rest. Vzz is the tensor's principal value of largest size. A coupling is the size of eQVzz/h, for the isotope's tabulated quadrupole moment Q (Stone, IAEA, INDC(NDS)-0833, 2021). A site's number counts its element's sites in the structure's order.", "The remaining notes are on the crystal's structure and ground state.", "The gap in r²SCAN is typically 20 to 30% too narrow, by our tests."], "caution": "Some of these results are doubtful; see the notes after them.", "values": {"sites": {"Ca1": {"Vzz_1e21_V_per_m2": -2.38, "asymmetry": 0.85, "isotope": "43Ca", "quadrupole_coupling_size_MHz": 2.35, "highest_NQR_line_MHz": 0.464}, "Ca2": {"Vzz_1e21_V_per_m2": -2.72, "asymmetry": 0.71, "isotope": "43Ca", "quadrupole_coupling_size_MHz": 2.68, "highest_NQR_line_MHz": 0.544}, "Mo": {"Vzz_1e21_V_per_m2": -1.82, "asymmetry": 0.63, "isotope": "95Mo", "quadrupole_coupling_size_MHz": 0.97, "highest_NQR_line_MHz": 0.273}, "O1": {"Vzz_1e21_V_per_m2": -1.19, "asymmetry": 0.2, "Vzz_axis": "at 85° to its shortest bond (to Mo)", "isotope": "17O", "quadrupole_coupling_size_MHz": 0.737, "highest_NQR_line_MHz": 0.219}, "O2": {"Vzz_1e21_V_per_m2": -1.23, "asymmetry": 0.77, "Vzz_axis": "at 79° to its shortest bond (to Mo)", "isotope": "17O", "quadrupole_coupling_size_MHz": 0.761, "highest_NQR_line_MHz": 0.209}}}, "structure": {"cell": {"a": 9.689, "b": 5.7, "c": 5.658, "beta": 123.59}, "sites": [["Ca", "2a", 0, 0, 0], ["Ca", "4i", 0.2466, 0, 0.7164], ["Mo", "2d", 0, 0.5, 0.5], ["O", "4i", 0.2816, 0, 0.1576], ["O", "8j", 0.0704, 0.2651, 0.3455]], "relaxed_in": "r²SCAN", "starting_structure": "a calculated one from the Alexandria database"}, "ground_state": {"method": "r²SCAN", "program": "dft", "energy_above_hull_meV_per_atom": 44, "magnetic_order": "none"}, "notes_on_the_results": {"notes": ["By Löwdin's projections, O1's p orbital along the axis of Vzz holds 1.67 electrons, and the two across it 1.64 each on average; O2's p orbital along the axis of Vzz holds 1.67 electrons, and the two across it 1.64 each on average. These counts move charge from anions to cations, so they compare only between sites with like neighbours, and to about 0.03 electron. In our tests an imbalance of under 0.2 electron followed the gradient poorly.", "Where the asymmetry is near 1, Vzz's sign and axis say little.", "The remaining notes are on the crystal's structure and ground state.", "The crystal lies 44 meV per atom above another structure of this formula, one from Alexandria in space group R-3."]}, "run_times": {"this_property": ["r²SCAN single point with electric field gradients (10 atoms, 300 k-points): 10 s on 4 vCPUs (AMD EPYC).", "r²SCAN single point (10 atoms, 300 k-points): 17 s on 4 vCPUs (AMD EPYC).", "Together these used 1.8 vCPU-minutes."]}}